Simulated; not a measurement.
{"material": "Au(001) on ScB₂(10−11) (aluminium diboride structure)", "family": "metal films on borides", "design": {"metal": "Au(001)", "substrate": "ScB2(10-11)"}, "interface": "Au(001) on ScB₂(10−11) (aluminium diboride structure)", "metal_structure": "fcc", "model": "A clean film on a clean face, at 0 K. It is strained to a common cell with at least six of its atoms to a layer, and never to a smaller one or a multiple of that, even where the two lattices match, so it usually meets the face at many different sites. The work of adhesion is the work to part them, or twice the metal's surface energy if that is less. The contact angle follows from it by the Young–Dupré equation.", "method": "r²SCAN+rVV10 with PAW at 450 eV, in the DFT code. The learned potential PET-MAD searched for the face's reconstruction and the film's placing, and DFT relaxed the lowest that it found, with the ceramic's lower half held and the film's outer layers rigid. There is no dipole correction. Each material's crystal and surface energy, and an insulator's band edges, were calculated once beforehand, and aren't among this design's timed runs.", "check_against_measurements": {"summary": "The work of adhesion was compared with published wetting, mostly read at second hand (Samsonov 1973, Passerone 2006 and 2007, and others). Nearly all is of liquid drops, whose works were divided by 0.78, the median ratio of the liquids' measured tensions to the calculated surface energies. On 18 pairs, changes were 1.21 J/m² off, against 1.36 for predicting none. All 18 were calculated to wet fully, though 13 were measured at over 90°, perhaps on oxidised faces. Each value is then twice the metal's surface energy, whatever the substrate. With one disputed pair, Cu on TiB₂, the method is no better than predicting no change. The height is unchecked. Those pairs are all on TiB₂, ZrB₂ and HfB₂, so the other borides are unchecked, as are films of Sb, Bi and compounds.", "properties": {"work of adhesion": {"bar": "missed, with an error in a change of 1.21 J/m² where at most 0.45 was allowed, and 55% of signs right where 80% were needed", "least_change_taken_as_resolved": "1.3 J/m²"}}}, "work_of_adhesion_J_per_m2": 2.79, "work_to_part_J_per_m2": 2.96, "work_to_part_before_sides_relax_J_per_m2": 3.14, "work_to_part_by_PET_MAD_J_per_m2": 2.45, "contact_angle_degrees": 0, "metal_surface_energy_J_per_m2": 1.39, "ceramic_surface_energy_mean_of_both_faces_J_per_m2": 2.68, "first_layer_above_highest_ceramic_atom_angstrom": 2.0, "first_layer_to_nearest_ceramic_atom": {"Au–B": {"least_angstrom": 2.17, "mean_angstrom": 2.48}, "Au–Sc": {"least_angstrom": 2.73, "mean_angstrom": 2.85}}, "in_the_top_angstrom_of_a_cell_of_the_bare_face": "2 B and 1 Sc", "area_angstrom2": 69.8, "film_principal_strains": [0.0421, -0.0042], "angle_as_laid_between_film_shortest_in_plane_bond_and_face_shortest_repeat_degrees": 22.0, "k_mesh": [4, 3, 1], "crystals": ["ScB₂ is indexed in P6/mmm, with a = 3.139 Å, c = 3.518 Å, as DFT relaxed it. It started from the Crystallography Open Database's entry 1510831, which PET-MAD relaxed first."], "structure_relaxed_by_PET_MAD": {"cell_angstrom": [[-5.76, 2.96, 0.0], [-6.294, -8.881, 0.0], [0.0, 0.0, 26.106]], "elements": ["B", "B", "B", "B", "B", "Sc", "Sc", "Sc", "Sc", "Sc", "B", "B", "B", "B", "B", "B", "B", "B", "B", "B", "Sc", "Sc", "Sc", "Sc", "Sc", "B", "B", "B", "B", "B", "B", "B", "B", "B", "B", "Sc", "Sc", "Sc", "Sc", "Sc", "B", "B", "B", "B", "B", "B", "B", "B", "B", "B", "Sc", "Sc", "Sc", "Sc", "Sc", "B", "B", "B", "B", "B", "Au", "Au", "Au", "Au", "Au", "Au", "Au", "Au", "Au", "Au", "Au", "Au", "Au", "Au", "Au", "Au", "Au", "Au", "Au", "Au", "Au", "Au", "Au", "Au", "Au", "Au", "Au", "Au", "Au", "Au", "Au", "Au"], "positions_angstrom": [[-11.331, -5.664, 5.5], [-7.661, -2.703, 5.5], [-6.616, -5.664, 5.5], [-3.991, 0.257, 5.5], [-2.946, -2.703, 5.5], [-8.921, -4.813, 5.573], [-5.251, -1.853, 5.573], [-4.206, -4.813, 5.573], [-7.876, -7.773, 5.573], [-6.296, 1.108, 5.573], [-5.549, -6.952, 5.987], [-7.639, -1.031, 5.987], [-6.594, -3.991, 5.987], [-3.969, 1.929, 5.987], [-2.924, -1.031, 5.987], [-10.193, -3.598, 7.416], [-6.523, -0.637, 7.416], [-5.478, -3.598, 7.416], [-9.148, -6.558, 7.416], [-1.808, -0.637, 7.416], [-11.54, -5.739, 7.844], [-7.87, -2.778, 7.844], [-6.825, -5.739, 7.844], [-4.2, 0.182, 7.844], [-3.155, -2.778, 7.844], [-9.186, -4.908, 8.146], [-5.516, -1.948, 8.146], [-4.471, -4.908, 8.146], [-8.141, -7.868, 8.146], [-6.561, 1.013, 8.146], [-8.158, -4.543, 9.608], [-4.484, -1.582, 9.61], [-3.442, -4.545, 9.611], [-7.11, -7.505, 9.61], [-5.534, 1.375, 9.607], [-4.751, -6.669, 9.937], [-6.841, -0.748, 9.955], [-5.799, -3.703, 9.924], [-9.469, -6.668, 9.954], [-2.13, -0.744, 9.929], [-11.849, -5.853, 10.336], [-8.178, -2.88, 10.331], [-7.138, -5.854, 10.324], [-4.508, 0.078, 10.327], [-3.465, -2.903, 10.341], [-10.79, -5.476, 11.746], [-7.118, -2.512, 11.732], [-6.07, -5.46, 11.695], [-3.453, 0.457, 11.727], [-2.399, -2.511, 11.734], [-8.415, -4.644, 12.161], [-4.722, -1.698, 12.174], [-3.756, -4.676, 12.198], [-7.368, -7.616, 12.202], [-5.84, 1.262, 12.15], [-5.061, -6.778, 12.281], [-7.141, -0.869, 12.376], [-6.097, -3.801, 12.299], [-9.776, -6.776, 12.404], [-2.431, -0.835, 12.277], [-5.508, -3.354, 14.371], [-2.582, -3.254, 14.311], [-5.503, -0.346, 14.457], [-8.542, -6.315, 14.401], [-5.549, -6.269, 14.376], [-8.432, -3.229, 14.579], [-8.474, -9.265, 14.397], [-11.346, -6.213, 14.386], [-6.874, -1.848, 16.549], [-3.937, -1.836, 16.417], [-0.989, -1.828, 16.57], [-9.946, -4.817, 16.557], [-7.014, -4.863, 16.473], [-4.089, -4.734, 16.547], [-10.101, -7.833, 16.46], [-7.124, -7.772, 16.491], [-5.48, -3.331, 18.556], [-2.533, -3.331, 18.556], [-5.346, -0.37, 18.556], [-8.56, -6.291, 18.556], [-5.614, -6.291, 18.556], [-8.427, -3.331, 18.556], [-8.694, -9.252, 18.556], [-11.507, -6.291, 18.556], [-6.887, -1.851, 20.606], [-3.94, -1.851, 20.606], [-0.993, -1.851, 20.606], [-9.967, -4.811, 20.606], [-7.02, -4.811, 20.606], [-4.074, -4.811, 20.606], [-10.101, -7.771, 20.606], [-7.154, -7.771, 20.606]]}, "structure_relaxed_by_DFT": {"cell_angstrom": [[-5.76, 2.96, 0.0], [-6.294, -8.881, 0.0], [0.0, 0.0, 26.106]], "elements": ["B", "B", "B", "B", "B", "Sc", "Sc", "Sc", "Sc", "Sc", "B", "B", "B", "B", "B", "B", "B", "B", "B", "B", "Sc", "Sc", "Sc", "Sc", "Sc", "B", "B", "B", "B", "B", "B", "B", "B", "B", "B", "Sc", "Sc", "Sc", "Sc", "Sc", "B", "B", "B", "B", "B", "B", "B", "B", "B", "B", "Sc", "Sc", "Sc", "Sc", "Sc", "B", "B", "B", "B", "B", "Au", "Au", "Au", "Au", "Au", "Au", "Au", "Au", "Au", "Au", "Au", "Au", "Au", "Au", "Au", "Au", "Au", "Au", "Au", "Au", "Au", "Au", "Au", "Au", "Au", "Au", "Au", "Au", "Au", "Au", "Au", "Au"], "positions_angstrom": [[-11.331, -5.664, 5.5], [-7.661, -2.703, 5.5], [-6.616, -5.664, 5.5], [-3.991, 0.257, 5.5], [-2.946, -2.703, 5.5], [-8.921, -4.813, 5.573], [-5.251, -1.853, 5.573], [-4.206, -4.813, 5.573], [-7.876, -7.773, 5.573], [-6.296, 1.108, 5.573], [-5.549, -6.952, 5.987], [-7.639, -1.031, 5.987], [-6.594, -3.991, 5.987], [-3.969, 1.929, 5.987], [-2.924, -1.031, 5.987], [-10.193, -3.598, 7.416], [-6.523, -0.637, 7.416], [-5.478, -3.598, 7.416], [-9.148, -6.558, 7.416], [-1.808, -0.637, 7.416], [-11.54, -5.739, 7.844], [-7.87, -2.778, 7.844], [-6.825, -5.739, 7.844], [-4.2, 0.182, 7.844], [-3.155, -2.778, 7.844], [-9.186, -4.908, 8.146], [-5.516, -1.948, 8.146], [-4.471, -4.908, 8.146], [-8.141, -7.868, 8.146], [-6.561, 1.013, 8.146], [-8.149, -4.541, 9.597], [-4.473, -1.579, 9.598], [-3.433, -4.544, 9.595], [-7.101, -7.502, 9.596], [-5.526, 1.376, 9.594], [-4.737, -6.665, 9.915], [-6.828, -0.75, 9.932], [-5.784, -3.701, 9.906], [-9.456, -6.668, 9.926], [-2.114, -0.738, 9.91], [-11.83, -5.851, 10.313], [-8.163, -2.878, 10.31], [-7.131, -5.853, 10.311], [-4.499, 0.078, 10.31], [-3.449, -2.901, 10.32], [-10.757, -5.473, 11.711], [-7.087, -2.501, 11.702], [-6.046, -5.455, 11.664], [-3.421, 0.474, 11.687], [-2.368, -2.508, 11.703], [-8.402, -4.636, 12.153], [-4.698, -1.697, 12.17], [-3.74, -4.682, 12.175], [-7.351, -7.629, 12.194], [-5.82, 1.262, 12.134], [-5.034, -6.775, 12.25], [-7.113, -0.86, 12.359], [-6.066, -3.796, 12.271], [-9.746, -6.762, 12.378], [-2.398, -0.835, 12.238], [-5.467, -3.426, 14.342], [-2.546, -3.306, 14.297], [-5.473, -0.365, 14.422], [-8.617, -6.359, 14.337], [-5.551, -6.337, 14.327], [-8.427, -3.238, 14.541], [-8.611, -9.322, 14.373], [-11.47, -6.241, 14.421], [-6.867, -1.862, 16.457], [-3.928, -1.854, 16.353], [-0.984, -1.826, 16.469], [-9.952, -4.821, 16.456], [-7.023, -4.878, 16.366], [-4.091, -4.749, 16.467], [-10.105, -7.838, 16.394], [-7.15, -7.753, 16.404], [-5.472, -3.327, 18.411], [-2.525, -3.327, 18.411], [-5.339, -0.367, 18.411], [-8.553, -6.288, 18.411], [-5.606, -6.288, 18.411], [-8.419, -3.327, 18.411], [-8.686, -9.248, 18.411], [-11.499, -6.288, 18.411], [-6.879, -1.847, 20.461], [-3.932, -1.847, 20.461], [-0.985, -1.847, 20.461], [-9.959, -4.808, 20.461], [-7.012, -4.808, 20.461], [-4.066, -4.808, 20.461], [-10.093, -7.768, 20.461], [-7.146, -7.768, 20.461]]}, "work_of_adhesion_is_capped": "The calculated work to part is larger than the metal's own work of cohesion, so the work of adhesion is the latter. The work to part is the interface's, and a margin of under about 0.1 J/m² doesn't settle which would break first.", "run_times": ["search of a film's placings with PET-MAD (92 atoms): 44 s on 16 vCPUs (AMD EPYC).", "r²SCAN+rVV10 relaxation of a slab, 5 runs (32 to 92 atoms): 32 to 110 s each on 16 vCPUs (AMD EPYC)."]}